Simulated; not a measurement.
{"formula": "Ca2Ni3Si5", "space_group": "Ibam", "property": "Bader charges", "method": {"name": "r²SCAN, with Bader's analysis of the density", "program": "our DFT code", "known_error": "In our tests on over 100 crystals, our DFT code's and VASP's mean charges of an element differed by 0.01 e in the median, and by about 0.3 e at most, in perchlorates, where our DFT code's match a calculation with all the electrons."}, "notes": ["Sites are numbered by element in the order of the structure's list, and are given only where an element's atoms differ by 0.05 e or more.", "A Bader charge is not an oxidation state: in a salt it's usually smaller, and in an alloy it also counts how the atoms share the space.", "Our own script averages the atoms' charges, and gives any maximum of the density on a bond between two like atoms of a non-metal or metalloid to those atoms.", "Electrons between the atoms, as in an electride, count as an atom's unless the density has a maximum there."], "values": {"mean_charges_e": {"Ca": 1.35, "Ni": -0.73, "Si": -0.1}, "charges_of_unlike_sites_e": {"Ni1": -0.45, "Ni2": -0.87, "Si1": 0.13, "Si2": -0.07, "Si3": -0.26}, "mean_basin_volumes_Å3": {"Ca": 12.2, "Ni": 15.1, "Si": 16.3}}, "structure": {"cell": {"a": 9.718, "b": 11.171, "c": 5.579}, "sites": [["Ca", "8j", 0.2382, 0.3688, 0], ["Ni", "4a", 0, 0, 0.25], ["Ni", "8j", 0.1151, 0.6324, 0], ["Si", "4b", 0.5, 0, 0.25], ["Si", "8g", 0, 0.2367, 0.25], ["Si", "8j", 0.1486, 0.1068, 0]], "relaxed_in": "r²SCAN", "starting_structure": "a calculated one from the Open Quantum Materials Database"}, "ground_state": {"method": "r²SCAN", "program": "our DFT code", "energy_above_hull_meV_per_atom": 0, "magnetic_order": "none"}, "run_times": {"this_property": ["Our DFT code, r²SCAN single point with Bader charges (20 atoms, 375 k-points): 31 s on 16 vCPUs (AMD EPYC)."]}}